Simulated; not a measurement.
{"formula": "SnO", "space_group": "Pmn2_1", "property": "effective masses", "method": {"name": "r²SCAN+rVV10 without spin–orbit coupling or phonons, as the bare bands' conductivity masses, averaged over each edge's carriers at 300 K", "program": "The DFT code and BoltzTraP2 26.3.1", "known_error": "In our tests against HSE06 with spin–orbit coupling, r²SCAN's mean masses were 8% off for the electrons of 12 semiconductors and 13% off for the holes of nine, which were mostly too light."}, "notes": ["The layers lie in the ac plane.", "A carrier's mass is the harmonic mean over directions.", "The distance to the next band is the least at one k-point, among the states within 0.1 eV of the edge.", "Spin–orbit coupling on its heavy atoms can change the masses markedly.", "Coordinates of k are in the reciprocal axes of the conventional cell.", "The remaining notes are on the crystal's structure and ground state.", "A real form can lie above another if it is made at high pressure or temperature. DFT can also misrank two forms, as r²SCAN puts rutile above anatase, and hcp Co above bcc.", "The gap in r²SCAN+rVV10 is typically 20 to 30% too narrow, by our tests."], "caution": "The crystal's structure or ground state is in some doubt; see the notes after the results.", "values": {"electron_mass_mₑ": 0.36, "electron_masses_by_direction_mₑ": {"along a": 0.19, "along b": 0.51, "along c": 0.84}, "electron_mass_within_layers_mₑ": 0.32, "electron_density_of_states_mass_mₑ": 0.68, "effective_density_of_conduction_states_at_300_K_per_cm3": 1.4e+19, "conduction_bottom_at": "near k = (0.39, 0.5, 0.01)", "distance_to_the_next_conduction_band_eV": 1.33, "hole_mass_mₑ": 0.81, "hole_masses_by_direction_mₑ": {"along b": 0.46, "along c": 0.69, "along a": 7.9}, "hole_mass_within_layers_mₑ": 1.3, "hole_density_of_states_mass_mₑ": 1.7, "effective_density_of_valence_states_at_300_K_per_cm3": 5.6e+19, "valence_top_at": "Γ", "distance_to_the_next_valence_band_eV": 2.21}, "structure": {"cell": {"a": 3.303, "b": 5.757, "c": 4}, "sites": [["Sn", "2a", 0, 0.2295, 0], ["O", "2a", 0, 0.8935, 0.2154]], "relaxed_in": "r²SCAN+rVV10", "starting_structure": "a calculated one from the Materials Project"}, "ground_state": {"method": "r²SCAN+rVV10", "program": "dft", "energy_above_hull_meV_per_atom": 130, "magnetic_order": "none"}, "notes_on_the_results": {"notes": ["The remaining notes are on the crystal's structure and ground state.", "Another structure of this formula, a measured one (COD 1100021) in space group P4/nmm, lies 91 meV per atom below the crystal."]}, "run_times": {"this_property": ["r²SCAN+rVV10 single point with band energies, 6 runs (4 atoms, 120 k-points): from 5 s (bands at 1 k-point) to 28 s (bands at 288 k-points) on 4 vCPUs, summing to 80 s.", "BoltzTraP2, band interpolation and Boltzmann transport (4 atoms, 3 bands, 625 irreducible k-points): 7 s on 4 vCPUs (AMD EPYC).", "Together these used 5.8 vCPU-minutes."]}}